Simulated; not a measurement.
{"formula": "Nb3V8Al", "space_group": "P3m1", "property": "electric field gradients and quadrupole couplings", "method": {"name": "r²SCAN", "program": "dft", "known_error": "In our tests on 74 crystals, 83 quadrupole couplings of various elements lay typically 10% from the measured ones, and within 25% four times in five, though small ones can be far off."}, "notes": ["The gradients are for atoms at rest. Vzz is the tensor's principal value of largest size. A coupling is the size of eQVzz/h, for the isotope's tabulated quadrupole moment Q (Stone, IAEA, INDC(NDS)-0833, 2021). A site's number counts its element's sites in the structure's order."], "caution": "Some of these results are doubtful; see the notes after them.", "values": {"sites": {"Nb1": {"Vzz_1e21_V_per_m2": -2.95, "asymmetry": 0.0, "isotope": "93Nb", "quadrupole_coupling_size_MHz": 22.8, "highest_NQR_line_MHz": 3.81}, "Nb2": {"Vzz_1e21_V_per_m2": -1.28, "asymmetry": 0.0, "isotope": "93Nb", "quadrupole_coupling_size_MHz": 9.87, "highest_NQR_line_MHz": 1.64}, "Nb3": {"Vzz_1e21_V_per_m2": 3.21, "asymmetry": 0.0, "isotope": "93Nb", "quadrupole_coupling_size_MHz": 24.8, "highest_NQR_line_MHz": 4.14}, "V1": {"Vzz_1e21_V_per_m2": 2.12, "asymmetry": 0.0, "isotope": "51V", "quadrupole_coupling_size_MHz": 2.66, "highest_NQR_line_MHz": 0.57}, "V2": {"Vzz_1e21_V_per_m2": null}, "V3": {"Vzz_1e21_V_per_m2": -2.13, "asymmetry": 0.89, "isotope": "51V", "quadrupole_coupling_size_MHz": 2.67, "highest_NQR_line_MHz": 0.524}, "V4": {"Vzz_1e21_V_per_m2": -1.77, "asymmetry": 0.47, "isotope": "51V", "quadrupole_coupling_size_MHz": 2.23, "highest_NQR_line_MHz": 0.466}, "Al": {"Vzz_1e21_V_per_m2": 0.09, "asymmetry": 0.0, "Vzz_axis": "along c (towards a neighbouring Nb)", "isotope": "27Al", "quadrupole_coupling_size_MHz": 0.324, "highest_NQR_line_MHz": 0.097}}}, "structure": {"cell": {"a": 5.012, "c": 8.189}, "sites": [["Nb", "1a", 0, 0, 0], ["Nb", "1a", 0, 0, 0.3742], ["Nb", "1b", "1/3", "2/3", 0.4995], ["V", "1c", "2/3", "1/3", 0.439], ["V", "1c", "2/3", "1/3", 0.9403], ["V", "3d", 0.4981, 0.5019, 0.1855], ["V", "3d", 0.8366, 0.1634, 0.6865], ["Al", "1b", "1/3", "2/3", 0.8738]], "relaxed_in": "r²SCAN", "starting_structure": "a calculated one from the Alexandria database"}, "ground_state": {"method": "r²SCAN", "program": "dft", "energy_above_hull_meV_per_atom": 108, "magnetic_order": "none"}, "notes_on_the_results": {"notes": ["In 10²¹ V/m², Vzz comes out as +0.07 (asymmetry 0.00) at V2. That isn't given as a value, since it changes much with the k-points.", "By Löwdin's projections, Al's p orbital along the axis of Vzz holds 0.90 electrons, and the two across it 0.92 each on average. These counts move charge from anions to cations, so they compare only between sites with like neighbours, and to about 0.03 electron. In our tests an imbalance of under 0.2 electron followed the gradient poorly.", "At Nb1, Nb2, Nb3, V1, V3 and V4, a coarser mesh of k-points may change the gradient by up to a quarter, or by 0.04 × 10²¹ V/m² where it is small.", "Where the asymmetry is near 1, Vzz's sign and axis say little."]}, "run_times": {"this_property": ["r²SCAN single point with electric field gradients (12 atoms, 1,352 k-points): 15 s on 16 vCPUs (AMD EPYC).", "r²SCAN single point with electric field gradients (12 atoms, 600 k-points): 82 s on 4 vCPUs (Intel Xeon).", "r²SCAN single point (12 atoms, 600 k-points): 1.9 min on 4 vCPUs (Intel Xeon).", "Together these used 17 vCPU-minutes."]}}